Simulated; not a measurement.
{"formula": "K2UAs2O9", "space_group": "Pmmn", "property": "orbital make-up of the electronic states", "method": {"name": "r²SCAN, with Löwdin's projections of the states", "program": "our DFT code", "known_error": "In our tests on 61 crystals, our DFT code and VASP agreed within 0.05 eV on a centre and 1 point on a share nine times in ten, but another choice of orbitals often changes a share by 10 to 60% of itself, and typically moves a centre by 0.1 eV, or by 0.3 for an early metal's d and 0.7 for a metal's p."}, "notes": ["Our DFT code projects the states on free atoms' orbitals, made orthogonal by Löwdin's method, and our own script averages over energy, so counts and shares are approximate.", "A shell's centre is the mean energy of the middle 80% of its filled states, over all its element's atoms, and its marks are the means around their 10% and 90% points. Its count includes its share of the bonds, so a formally empty shell has one too.", "What a shell has below the lowest energy that is counted, as in the 2s bands of N, O and F, is left out, so its count can be short.", "Energies are from the valence-band top, and states are counted down to −12 eV, or −17 for K 3p and As 4s. A shell may have gaps between its marks, so its centre is a mean and needn't be a level. Weight in a distant band can pull a mark far out, and the centre too.", "In reality the 5f states of U are much changed by spin–orbit coupling and by correlation, which are left out, so their figures are only a rough guide.", "The shares of the highest filled and the lowest empty state are means over any states that are degenerate with them. Those within 0.3 eV can differ, since a flatter band nearby can outweigh that state.", "The rest of the states lies in shells that aren't named, such as most elements' outer s, or in no orbital, as between the atoms. Most metals' empty p shells aren't projected on, so their neighbours' counts and shares take in part of that weight.", "The d shell of U is wide enough to take in part of the neighbours' states, so its weight in the filled states can be too high.", "The remaining notes are on the crystal's structure and ground state.", "Where empty 5f levels set the gap, that in r²SCAN can be far narrower than a hybrid functional's, and we haven't tested it against measurement.", "With spin–orbit coupling a gap in r²SCAN is usually too narrow, so it needn't be nearer the real one than the gap without."], "caution": "The crystal's structure or ground state is in some doubt; see the notes after the results.", "structure": {"origin_choice": 2, "cell": {"a": 12.572, "b": 13.381, "c": 5.586}, "sites": [["K", "4e", 0.25, 0.0836, 0.4924], ["K", "4f", 0.5804, 0.25, 0.4787], ["U", "4c", 0, 0, 0], ["As", "4e", 0.25, 0.631, 0.0358], ["As", "4f", 0.1212, 0.25, 0.0095], ["O", "2a", 0.25, 0.25, 0.1422], ["O", "2b", 0.25, 0.75, 0.1765], ["O", "4e", 0.25, 0.6395, 0.7443], ["O", "4f", 0.1252, 0.25, 0.7168], ["O", "8g", 0.0647, 0.1497, 0.1435], ["O", "8g", 0.0731, 0.0181, 0.7284], ["O", "8g", 0.1418, 0.5799, 0.168]], "relaxed_in": "r²SCAN", "starting_structure": "a calculated one from the Materials Project"}, "values": {"filled_shells": {"K 3p": {"electrons_per_atom": 6.0, "centre_eV": -10.82, "lower_mark_eV": -11.0, "upper_mark_eV": -10.6}, "U 6d": {"electrons_per_atom": 1.7, "centre_eV": -2.99, "lower_mark_eV": -5.3, "upper_mark_eV": -1.7}, "U 5f": {"electrons_per_atom": 2.6, "centre_eV": -1.43, "lower_mark_eV": -3.4, "upper_mark_eV": -0.2}, "As 4s": {"electrons_per_atom": 0.5, "centre_eV": -8.12, "lower_mark_eV": -9.9, "upper_mark_eV": -6.0}, "As 4p": {"electrons_per_atom": 1.2, "centre_eV": -4.35, "lower_mark_eV": -6.4, "upper_mark_eV": -1.9}, "O 2p": {"electrons_per_atom": 4.8, "centre_eV": -2.08, "lower_mark_eV": -5.3, "upper_mark_eV": -0.4}}, "shares_within_0.3_eV_of_the_valence_band_top_percent": {"O 2p": 81, "U 5f": 13, "As 4p": 1, "the rest": 5}, "shares_within_0.3_eV_of_the_conduction_band_bottom_percent": {"U 5f": 97, "O 2p": 2, "the rest": 1}, "shares_of_the_highest_filled_state_percent": {"O 2p": 78, "U 5f": 16, "the rest": 6}, "shares_of_the_lowest_empty_state_percent": {"U 5f": 100}}, "ground_state": {"method": "r²SCAN", "program": "our DFT code", "energy_above_hull_meV_per_atom": 0, "magnetic_order": "none"}, "notes_on_the_results": {"notes": ["The highest energy at which K 3p holds most of the states is −10.46 eV, and the next band begins 1.00 eV above that.", "The remaining notes are on the crystal's structure and ground state.", "The ground state's band edges weren't searched for again with spin–orbit coupling, so its gap with that may be too wide."]}, "run_times": {"this_property": ["Our DFT code, r²SCAN single point with density of states (56 atoms, 45 k-points, 250-point k-mesh for the density of states): 3.2 min on 16 vCPUs (AMD EPYC)."]}}